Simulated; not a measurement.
{"formula": "Ba2Au5Bi3", "space_group": "Ibam", "property": "relaxed structure and formation energy", "method": {"name": "r²SCAN+rVV10", "program": "dft"}, "notes": ["A learned potential took the relaxation's first steps, and DFT finished it. No distortion of lower symmetry was looked for, except any that an order of spins or orbitals brings, so the crystal may be unstable against one.", "The hull is built from a list of measured and predicted phases of these elements, in the same method. Most of those were relaxed by a learned potential and then loosely by DFT, which in a few left the potential's cell as it was.", "In our tests the cohesive energies of 22 transition metals missed by 0.4 eV per atom on average, and a compound carries its elements' errors in proportion.", "Without spin–orbit coupling, which lowers free atoms of Tl, Pb, Bi and Po, the cohesive energy is too high.", "The states at the Fermi level are averaged over about 0.1 eV.", "A label such as Au1 counts that element's sites, in the structure's order.", "The formation energy is relative to bcc Ba, fcc Au and rhombohedral Bi.", "Our list of phases has no other structure of this formula, so none was compared."], "structure": {"cell": {"a": 11.403, "b": 13.701, "c": 6.977}, "sites": [["Ba", "8j", 0.2344, 0.1273, 0], ["Au", "4a", 0, 0, 0.25], ["Au", "8g", 0, 0.2735, 0.25], ["Au", "8j", 0.1454, 0.3781, 0], ["Bi", "4b", 0.5, 0, 0.25], ["Bi", "8j", 0.1147, 0.8648, 0]], "relaxed_in": "r²SCAN+rVV10", "before_relaxation": {"source": "a calculated one from the Alexandria database", "space_group": "Ibam", "cell": {"a": 11.558, "b": 14.04, "c": 7.091}, "sites": [["Ba", "8j", 0.2328, 0.1282, 0], ["Au", "4a", 0, 0, 0.25], ["Au", "8g", 0, 0.2765, 0.25], ["Au", "8j", 0.1481, 0.3805, 0], ["Bi", "4b", 0.5, 0, 0.25], ["Bi", "8j", 0.1115, 0.8637, 0]]}}, "values": {"formation_energy_eV_per_atom": -0.518, "energy_above_hull_meV_per_atom": 47, "cohesive_energy_eV_per_atom": 3.63, "band_gap_eV": 0.0, "states_at_fermi_level_per_eV_per_atom": 0.31, "unenhanced_sommerfeld_coefficient_mJ_per_K2_per_mol_of_atoms": 0.73, "density_g_per_cm3": 11.5, "volume_Å3_per_atom": 27.25, "magnetic_order": "none", "formation_energy_with_spin_orbit_eV_per_atom": -0.488, "band_gap_with_spin_orbit_eV": 0.0, "states_at_fermi_level_with_spin_orbit_per_eV_per_atom": 0.33, "dimensions_of_bonding": 3, "is_polar": false, "nearest_neighbours_Å": {"Au–Bi": 2.74, "Au–Au": 2.8, "Ba–Au": 3.58}, "neighbours": {"Ba": "10 Au at 3.58 to 3.77 Å and 7 Bi at 3.68 to 3.98 Å", "Au1": "4 Bi at 2.86 Å, 2 Au at 3.49 Å and 4 Ba at 3.64 Å", "Au2": "5 Au (2 at 2.80, 2 at 3.49 and 1 at 3.75 Å), 3 Bi (2 at 2.89 and 1 at 3.10 Å) and 4 Ba (2 at 3.75 and 2 at 3.77 Å)", "Au3": "3 Bi (1 at 2.74 and 2 at 2.93 Å), 2 Au at 2.80 Å and 4 Ba (1 at 3.58, 1 at 3.68 and 2 at 3.75 Å)", "Bi1": "6 Au (4 at 2.93 and 2 at 3.10 Å), 2 Bi at 3.49 Å and 4 Ba at 3.91 Å [distorted cuboctahedron]", "Bi2": "5 Au (1 at 2.74, 2 at 2.86 and 2 at 2.89 Å) and 5 Ba at 3.68 to 3.98 Å"}, "lowest_mixture_of_other_formulas": [{"formula": "BaAu2Bi2", "space_group": "P2_1/m", "share_of_atoms": 0.7, "formation_energy_eV_per_atom": -0.57, "structure_is_by_analogy": true}, {"formula": "BaAu5", "space_group": "P6/mmm", "share_of_atoms": 0.24, "formation_energy_eV_per_atom": -0.462, "structure_is_from": "the Materials Project"}, {"formula": "BaAuBi", "space_group": "P6_3/mmc", "share_of_atoms": 0.06, "formation_energy_eV_per_atom": -0.918}], "energy_above_that_mixture_meV_per_atom": 47}, "notes_on_the_results": {"notes": ["The values with spin–orbit coupling rest on a further run, with no atom moved. All the others leave it out. In our tests on four compounds of Pb, formation energies lay 0.12 eV per atom below measured enthalpies on average without the coupling, and 0.03 below with it. The coupling's change in the states at the Fermi level is only rough, above all near a band's edge, since its tetrahedra aren't corrected for the bands' curvature.", "No lower state came from starting with parallel spins."], "on_the_method": {"known_error": "On compounds with a large volume per atom in our tests, it missed measured formation enthalpies by 0.06 eV per atom and volumes by 1.7% on average. Its competing phases and elements may have used any of our builds. Put on one zero, their energies agreed within 0.13 meV per atom in nine of ten, but about one magnetic run in fifty ended in another state."}}, "run_times": {"relaxation_and_ground_state": ["The learned potential PET-MAD, first guess at the structure, which DFT may not use (20 atoms): 10 s on 4 vCPUs (AMD EPYC).", "r²SCAN+rVV10 single point, 5 runs (20 atoms): from 8 s (72 k-points, light settings) to 49 s (192 k-points) on 16 vCPUs (Intel Xeon), summing to 2.5 min.", "r²SCAN+rVV10 relaxation (20 atoms, 80 k-points, 6 steps): 33 s on 16 vCPUs (Intel Xeon).", "r²SCAN+rVV10 single point with band energies (20 atoms, 96 k-points, bands at 108 k-points): 2.0 min on 16 vCPUs (Intel Xeon).", "r²SCAN+rVV10 single point with density of states (20 atoms, 45 k-points, 360-point k-mesh for the density of states): 56 s on 16 vCPUs (Intel Xeon).", "r²SCAN+rVV10+SOC single point with density of states (20 atoms, 45 k-points, 360-point k-mesh for the density of states): 2.0 min on 16 vCPUs (Intel Xeon).", "Together these used 2.2 vCPU-hours."]}}